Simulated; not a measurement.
{"formula": "TlCeCdTe3", "space_group": "Cmcm", "property": "relaxed structure and formation energy", "method": {"name": "r²SCAN+rVV10", "program": "our DFT code"}, "notes": ["A learned potential took the relaxation's first steps, and DFT finished it. No distortion of lower symmetry was looked for, except any that an order of spins or orbitals brings, so the crystal may be unstable against one.", "The values with spin–orbit coupling rest on a further run, with no atom moved and the spins started along c. All the others leave it out. In our tests on six compounds, our DFT code and VASP differed by 0.01 eV per atom on average in the coupling's effect on the formation energy.", "The hull is built from a list of measured and predicted phases of these elements, in the same method. Most of those were relaxed by a learned potential and then loosely by DFT, which in a few left the potential's cell as it was.", "Without spin–orbit coupling, which lowers free atoms of Tl, Pb, Bi and Po, the cohesive energy is too high.", "A label such as Te1 counts that element's sites, in the structure's order.", "Our list of phases has no other structure of this formula, so none was compared.", "r²SCAN leaves the 4f electron of trivalent Ce at the Fermi level, which can make an insulator a metal. A partly filled 4f shell has several states in r²SCAN, and a calculation can end in one that is up to 0.1 eV per atom above the lowest.", "Its gap is called direct or indirect in the zone of the magnetic cell, which is twice as large as the crystal's primitive cell and folds its bands.", "r²SCAN+rVV10 can choose the wrong magnetic order, or give one to a crystal that really has none.", "The moment on Ce is the spin alone, without the orbital moment, which opposes the spin and is usually larger."], "caution": "Some of these results are doubtful; see the notes after them.", "structure": {"cell": {"a": 4.562, "b": 15.11, "c": 11.952}, "sites": [["Tl", "4c", 0, 0.2414, 0.25], ["Ce", "4a", 0, 0, 0], ["Cd", "4c", 0, 0.5337, 0.25], ["Te", "4c", 0, 0.9177, 0.25], ["Te", "8f", 0, 0.3588, 0.5588]], "relaxed_in": "r²SCAN+rVV10", "before_relaxation": {"source": "a calculated one from the Open Quantum Materials Database", "space_group": "Cmcm", "cell": {"a": 4.581, "b": 15.532, "c": 12.123}, "sites": [["Tl", "4c", 0, 0.2407, 0.25], ["Ce", "4a", 0, 0, 0], ["Cd", "4c", 0, 0.5342, 0.25], ["Te", "4c", 0, 0.9184, 0.25], ["Te", "8f", 0, 0.3596, 0.5596]]}}, "values": {"formation_energy_eV_per_atom": -0.986, "energy_above_hull_meV_per_atom": 16, "cohesive_energy_eV_per_atom": 3.58, "band_gap_eV": 1.03, "gap_is_direct": true, "least_direct_gap_eV": 1.03, "density_g_per_cm3": 6.77, "volume_Å3_per_atom": 34.32, "magnetic_order": "antiferromagnetic", "kind_of_order_is_decided_in_this_method": true, "net_moment_μB_per_formula_unit": 0.0, "formation_energy_with_spin_orbit_eV_per_atom": -0.956, "band_gap_with_spin_orbit_eV": 0.94, "dimensions_of_bonding": 3, "is_polar": false, "nearest_neighbours_Å": {"Cd–Te": 2.8, "Ce–Te": 3.2, "Tl–Te": 3.51}, "neighbours": {"Tl": "8 Te (2 at 3.51, 4 at 3.57 and 2 at 4.09 Å) and 2 Cd at 3.88 Å [1 more Te at 4.89 Å]", "Ce": "6 Te (4 at 3.20 and 2 at 3.24 Å) [CeTe₆ octahedron, angles 87 to 93°]", "Cd": "4 Te (2 at 2.80 and 2 at 2.88 Å) [CdTe₄ tetrahedron]", "Te1": "2 Cd at 2.88 Å (105° apart), 2 Ce at 3.24 Å and 2 Tl at 3.51 Å", "Te2": "1 Cd at 2.80 Å, 2 Ce at 3.20 Å and 3 Tl (2 at 3.57 and 1 at 4.09 Å)"}, "shortest_distances_of_other_pairs_Å": {"Ce–Cd": 3.79}, "lowest_mixture_of_other_formulas": [{"formula": "TlCeTe2", "space_group": "R-3m", "share_of_atoms": 0.667, "formation_energy_eV_per_atom": -1.244, "structure_is_by_analogy": true}, {"formula": "CdTe", "space_group": "F-43m", "share_of_atoms": 0.333, "formation_energy_eV_per_atom": -0.517, "structure_is_from": "the Materials Project"}], "energy_above_that_mixture_meV_per_atom": 16}, "notes_on_the_results": {"notes": ["Through its 8 Te, Tl shares faces with 2 Tl, edges with 4 Tl, 6 Ce and 3 Cd, and corners with 4 Ce and 4 Cd. Through its 6 Te, Ce shares edges with 6 Tl, 2 Ce and 4 Cd, and corners with 4 Tl and 2 Ce (Ce–Te–Ce 135°). Through its 4 Te, Cd shares edges with 3 Tl and 4 Ce, and corners with 4 Tl and 2 Cd (Cd–Te–Cd 105°).", "The formation energy is relative to hcp Tl, fcc Ce, hcp Cd and trigonal Te.", "Beside the open 4f shell of trivalent Ce, the gap in r²SCAN+rVV10 usually opens at the 4f levels, and one of this size was typically a third of HSE06's in our tests."], "on_the_method": {"known_error": "On compounds with a large volume per atom in our tests, it missed measured formation enthalpies by 0.06 eV per atom and volumes by 1.7% on average. Its competing phases and elements may have used any of our builds. Put on one zero, their energies agreed within 0.13 meV per atom in nine of ten, but about one magnetic run in fifty ended in another state."}}, "run_times": {"relaxation_and_ground_state": ["The learned potential PET-MAD, first guess at the structure, which DFT may not use (12 atoms): 10 s on 4 vCPUs (Intel Xeon).", "Our DFT code, r²SCAN+rVV10 single point, 3 runs (12 atoms, spin-polarised): from 50 s (48 k-points, light settings) to 99 s (24 k-points) on 4 vCPUs (AMD EPYC), summing to 3.4 min.", "Our DFT code, r²SCAN+rVV10 single point, 9 runs (spin-polarised): from 24 s (24 atoms, 24 k-points, light settings) to 2.2 min (12 atoms, 96 k-points) on 16 vCPUs, summing to 9.9 min.", "Our DFT code, r²SCAN+rVV10 relaxation, 3 runs (spin-polarised): from 2.6 min (12 atoms, 96 k-points, 2 steps) to 9.6 min (12 atoms, 81 k-points, 10 steps) on 16 vCPUs (Intel Xeon), summing to 20 min.", "Our DFT code, r²SCAN+rVV10 single point (12 atoms, 48 k-points, light settings): 12 s on 4 vCPUs (AMD EPYC).", "Our DFT code, r²SCAN+rVV10 single point with band energies, 4 runs (24 atoms, spin-polarised): from 2.9 min (8 k-points, bands at 15 k-points) to 8.0 min (48 k-points, bands at 63 k-points) on 16 vCPUs (Intel Xeon), summing to 22 min.", "Our DFT code, r²SCAN+rVV10+SOC single point with band energies (24 atoms, 8 k-points, bands at 15 k-points): 2.1 min on 16 vCPUs (Intel Xeon).", "Together these used 15 vCPU-hours."]}}